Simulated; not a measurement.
{"formula": "Zr2TiAs2", "space_group": "P4/mbm", "property": "plasma frequency and Fermi velocity", "method": {"name": "r²SCAN", "program": "The DFT code and BoltzTraP2 26.3.1", "known_error": "In our tests on 28 metals, its plasma frequencies missed the measured ones by 13% in the median and were mostly too high, most of all in the magnets Fe and FeSn, at 1.7 and 2.6 times the measured."}, "notes": ["BoltzTraP2 interpolated the bands from 1841 irreducible k-points. The sums over the Fermi surface are at 300 K, without spin–orbit coupling. The plasma frequency is Drude's, unscreened. All electrons are taken to have one mean free path λ, which isn't calculated. Correlations that make electrons heavier are left out."], "structure": {"cell": {"a": 7.013, "c": 3.731}, "sites": [["Zr", "4g", 0.1594, 0.6594, 0], ["Ti", "2b", 0, 0, 0.5], ["As", "4h", 0.3538, 0.8538, 0.5]], "relaxed_in": "r²SCAN", "starting_structure": "a calculated one from the Alexandria database"}, "values": {"plasma_frequency_eV": 2.41, "rms_fermi_velocity_1e5_m_per_s": 3.42, "resistivity_times_mean_free_path_1e-16_ohm_m2": 31.3, "lowest_plasma_frequency_eV": 2.31, "highest_plasma_frequency_eV": 2.45, "resistivity_times_mean_free_path_along_best_axis_1e-16_ohm_m2": 30.9, "resistivity_times_mean_free_path_along_worst_axis_1e-16_ohm_m2": 31.5}, "ground_state": {"method": "r²SCAN", "program": "dft", "energy_above_hull_meV_per_atom": 109, "magnetic_order": "none"}, "notes_on_the_results": {"notes": ["The plasma frequency is 2.45 eV in the ab plane and 2.31 along c, with a root mean square of 2.41. On their own k-mesh, these sums have 0.35 states per eV and atom at the Fermi level.", "The resistivity times λ is 31.5 × 10⁻¹⁶ Ω m² in the ab plane and 30.9 along c, with a harmonic mean of 31.3."]}, "run_times": {"this_property": ["r²SCAN single point with band energies (10 atoms, 224 k-points, bands at 54 k-points): 20 s on 4 vCPUs (Intel Xeon).", "r²SCAN single point with band energies, 8 runs (10 atoms, 224 k-points): from 6 s (bands at 125 k-points) to 83 s (bands at 1,841 k-points) on 16 vCPUs, summing to 3.3 min.", "BoltzTraP2, band interpolation and Boltzmann transport, 5 runs (10 atoms, 7 bands): from 3 s (125 irreducible k-points) to 29 s (1,841 irreducible k-points) on 4 vCPUs (AMD EPYC), summing to 47 s.", "Together these used 57 vCPU-minutes."]}}